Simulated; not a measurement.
{"formula": "Hf3SiO8", "space_group": "I-42m", "property": "point defect", "of": {"defect": "interstitial Hf"}, "method": {"name": "DD-RSH-CAM supercell at one k-point, with the atoms held where r²SCAN left them after a search in PBEsol, and corrected for its size", "program": "VASP 6.6.1, with our DFT code for the band gap and the permittivities, and pydefect 0.10.1 for the correction", "known_error": "This sort of defect wasn't checked systematically, but donors' levels deeper than 0.1 eV were 0.4 eV from measured ones on average, and anion vacancies' 0.2 eV."}, "notes": ["Charges from +4 to 0 were calculated, in a supercell of 96 atoms whose images lie 9.9 Å apart. There, at one mean-value k-point, away from Γ, VASP relaxed twelve defect structures with PBEsol, and then, with r²SCAN, the best at each charge that the defect held. A relaxation stops, often at its first step in the second functional, once it is predicted to gain under 4 meV more in the first or 8 meV in the second, and that gain is counted. One that runs out of steps may have up to 50 meV left. The size correction (after Kumagai and Oba) uses a static permittivity of 15 to 22 by axis.", "Each charge's spin was chosen in PBEsol, at a k-point that splits degenerate levels, so a higher one may be the true one. Only its likeliest places were calculated, so a lower one may have been missed. Only the nearest neighbours are listed, so longer bonds may be left out.", "The remaining notes are on the crystal's structure and ground state.", "The gap in r²SCAN is typically 20 to 30% too narrow, by our tests."], "caution": "Some of these results are doubtful; see the notes after them.", "structure": {"cell": {"a": 4.934, "c": 10.405}, "sites": [["Hf", "2a", 0, 0, 0], ["Hf", "4d", 0, 0.5, 0.25], ["Si", "2b", 0, 0, 0.5], ["O", "8i", 0.19, 0.19, 0.1614], ["O", "8i", 0.2026, 0.2026, 0.4162]], "relaxed_in": "r²SCAN", "starting_structure": "an ordered model of a disordered alloy, made by putting other elements into a structure from the Materials Project or the Crystallography Open Database and relaxing it with the learned potential PET-OMat"}, "values": {"host_band_gap_eV": 7.52, "stable_charges": [4, 2, 1, 0], "further_charges_may_be_stable": true, "transition_levels": [{"charges": "+4/+2", "above_valence_band_eV": 4.81, "below_conduction_band_eV": 2.71}, {"charges": "+2/+1", "above_valence_band_eV": 5.97, "below_conduction_band_eV": 1.55}, {"charges": "+1/0", "above_valence_band_eV": 6.04, "below_conduction_band_eV": 1.48}]}, "ground_state": {"method": "r²SCAN", "program": "our DFT code", "energy_above_hull_meV_per_atom": 58, "magnetic_order": "none"}, "notes_on_the_results": {"notes": ["VASP then ran DD-RSH-CAM on five of the defect's structures and on the perfect cell, with the atoms held. Those are the states that were stable in r²SCAN or might become so, and the hybrid hasn't tested any other charge. The valence-band top is the perfect cell's highest level, moved by r²SCAN's step from its k-point to the true top, and the gap of 7.5 eV is DD-RSH-CAM's by our DFT code. These values leave out spin–orbit coupling, which hardly changes the ground state's gap. DD-RSH-CAM's share of exact exchange falls from 100% at short range to 23% at long range, which is the inverse of the crystal's electronic permittivity, and is half way between at 0.3 Å. Where a band edge is made of d levels whose shell isn't full, DD-RSH-CAM's gap can be far too wide: by 1 to 3 eV in the monoxides from MnO to NiO (Liu et al., 2020, J. Phys.: Condens. Matter 32, 015502). In our tests it is 0.7 eV too wide in TiO₂, whose shell is empty, and in LiCoO₂, whose cobalt has no moment, it is 6.5 eV where HSE06 gives 4.2.", "As the Fermi level rises through the gap, the defect's charge goes from +4 to +2, then +1, then 0. (+4/+2) lies 4.81 eV above the valence-band top and 2.71 eV below the conduction-band bottom. It takes more than one electron at once (negative U), and there the charge +3 lies 0.62 eV higher. (+2/+1) lies 5.97 eV above the valence-band top and 1.55 eV below the conduction-band bottom. (+1/0) lies 6.04 eV above the valence-band top and 1.48 eV below the conduction-band bottom. No negative state was found to be stable in the gap.", "Counting from the valence-band top, the study from r²SCAN's energies, in HSE06's gap of 6.3 eV, has (+4/+2) at 3.88 eV; (+2/+1) at 5.05 eV; (+1/0) at 5.17 eV. That puts (+4/+2) 2.44 eV, (+2/+1) 1.27 eV and (+1/0) 1.15 eV below HSE06's conduction-band bottom.", "At a charge of +4, it has 6 O at 1.93 to 2.28 Å, and one Si atom has moved 1.8 Å away from it. At a charge of +2, it has 8 O at 2.13 to 2.30 Å. At a charge of +1, with one unpaired electron and 68% of the atoms' spin on three Hf, it has 8 O at 2.14 to 2.38 Å. At a charge of 0, it has 8 O at 2.16 to 2.45 Å.", "Where Hf has a partly filled d or f shell, its levels are less sure, since its structures and spins are r²SCAN's, and a hybrid too can misplace such a shell. No run was made at a negative charge, since the search stops where PBEsol shows no level of the defect's own for more electrons, so such a state isn't ruled out.", "The charge +1 is stable by only 0.04 eV, which is within this method's error, so it may not be stable at all."]}, "run_times": {"this_property": ["Our DFT code, r²SCAN DFPT permittivity and Born charges with their ground state (12 atoms, 75 k-points, further k-points of its own for the field's response): 8 s on 4 vCPUs (AMD EPYC).", "Our DFT code, RPA@r²SCAN dielectric matrix at one q-point with its ground state (12 atoms, 9 k-points, 1,137 empty bands, 150 eV screening cutoff): 31 s on 16 vCPUs (AMD EPYC).", "Our DFT code, DD-RSH-CAM single point (12 atoms, 75 k-points): 32 s on 16 vCPUs (AMD EPYC).", "Our DFT code, DD-RSH-CAM's screened stand-in single point with band energies (12 atoms, 75 k-points, bands at 5 k-points): 54 s on 16 vCPUs (AMD EPYC).", "Our DFT code, HSE06 single point with band energies (12 atoms, 75 k-points, bands at 5 k-points): 48 s on 16 vCPUs (AMD EPYC).", "Our DFT code, r²SCAN single point with band energies (12 atoms, 147 k-points, bands at 4 k-points): 10 s on 4 vCPUs (AMD EPYC).", "Our DFT code, r²SCAN DFPT Γ-point phonons, permittivity and Born charges with their ground state (12 atoms, 75 k-points, further k-points of its own for the field's response): 17 s on 16 vCPUs (AMD EPYC).", "pydefect, finite-size charge corrections, 18 runs: 2 to 3 s each on 4 vCPUs, summing to 43 s.", "Its runs, timed or not, include those on the perfect crystal, and the semilocal search for the defect's structures."]}}